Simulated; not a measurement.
{"formula": "VCoAs", "space_group": "Pnma", "property": "band gap and magnetic moments under pressure", "method": {"name": "r²SCAN, from cells of slightly less and more volume with the shape and atoms relaxed, at 0 K", "program": "dft", "known_error": "In our tests of r²SCAN on nine mostly stiff crystals without moments, the gap's dE/d ln V was on average 1.0 eV from the measured one and its dE/dP 7 meV per GPa, though a soft crystal's error per GPa can be many times that, and those tests say nothing of a magnet's slopes."}, "notes": ["The remaining notes are on the crystal's structure and ground state.", "r²SCAN can choose the wrong magnetic order, or give one to a crystal that really has none."], "caution": "Some of these results are doubtful; see the notes after them.", "structure": {"cell": {"a": 6.032, "b": 3.73, "c": 6.866}, "sites": [["V", "4c", 0.0241, 0.25, 0.1793], ["Co", "4c", 0.1406, 0.25, 0.5601], ["As", "4c", 0.2629, 0.25, 0.8767]], "relaxed_in": "r²SCAN", "starting_structure": "a calculated one from the Materials Project"}, "values": {"gap_slope_with_pressure_meV_per_GPa": -0.5, "gap_slope_with_log_volume_eV": 0.09, "least_direct_gap_slope_with_log_volume_eV": 0.95, "log_moment_slope_with_log_volume": 2.23, "hydrostatic_bulk_modulus_GPa": 170}, "ground_state": {"method": "r²SCAN", "program": "dft", "energy_above_hull_meV_per_atom": 0, "band_gap_eV": 0.23, "magnetic_order": "antiferromagnetic"}, "notes_on_the_results": {"notes": ["With 1% less and more volume (steps of 0.01 in ln V), and the shape and atoms relaxed, in the same magnetic order, the pressure changes by +1.75 and −1.66 GPa, which is a bulk modulus of 170 GPa. Each 1% of volume changes a by 0.40%, b by 0.33% and c by 0.27%.", "The r²SCAN gap changes by −1 meV when squeezed and by +1 meV when stretched, so dE/d ln V is 0.09 eV and dE/dP is −0.5 meV per GPa.", "The least direct gap changes by −9 meV when squeezed and by +10 meV when stretched, so its dE/d ln V is 0.95 eV and its dE/dP is −5.6 meV per GPa.", "The integral of the spin density's size, which is 0.81 μB per atom, changes by −2.21% when squeezed and by +2.26% when stretched, so d ln m/d ln V is 2.23.", "A slope of under 1 eV in the volume is within the method's error, so even its sign is unsure.", "The remaining notes are on the crystal's structure and ground state.", "Learned potentials relaxed some other structures of this formula and put them higher, and DFT didn't calculate them, so one may still be lower.", "Calculated moments can open a gap as narrow as this crystal's in one that is really a metal, as r²SCAN's do in TaSe₂, though a real gap may also be wider."]}, "run_times": {"this_property": ["r²SCAN relaxation in a fixed cell, 6 runs (12 atoms, 240 k-points, spin-polarised): from 18 s (1 step) to 52 s (4 steps) on 16 vCPUs (AMD EPYC), summing to 3.5 min.", "r²SCAN single point with band energies, 3 runs (12 atoms, 240 k-points, bands at 164 k-points, spin-polarised): 37 to 59 s each on 16 vCPUs (AMD EPYC), summing to 2.3 min.", "Together these used 92 vCPU-minutes."]}}